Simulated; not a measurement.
{"formula": "K2TlRuBr6", "space_group": "P-1", "property": "band gap", "method": {"name": "HSE06, without phonons or spin–orbit coupling", "program": "dft", "known_error": "In our one test on a magnet of a 4d or 5d metal HSE06's gap was about 2 eV wider than the measured one, and in 44 magnetic insulators of 3d metals it missed by 0.7 eV on average."}, "notes": ["Whether the gap is direct is judged in the zone of the magnetic cell, which is twice as large as the crystal's primitive cell and folds its bands.", "Spin–orbit coupling, which is left out, may narrow this gap.", "In our tests on 202 insulators with thallium, it took 0.15 eV off the gap in the median, and up to 1.0.", "HSE06 with spin–orbit coupling isn't set up here for magnets.", "An atomic sphere holds only a third to three quarters of a 4d or 5d ion's spin.", "The remaining notes are on the crystal's structure and ground state.", "The magnetic orders were compared without spin–orbit coupling, which is strong on Ru, and can change which is lowest.", "r²SCAN+rVV10 can choose the wrong magnetic order, or give one to a crystal that really has none."], "values": {"band_gap_eV": 1.8, "gap_type": "indirect", "least_direct_gap_eV": 1.98, "band_gap_with_spin_orbit_eV": null, "sizes_of_the_largest_moments_within_atomic_spheres_μB": {"Ru": 0.82}}, "structure": {"cell": {"a": 7.255, "b": 7.518, "c": 7.556, "alpha": 65.2, "beta": 65.11, "gamma": 64.63}, "sites": [["K", "2i", 0.2581, 0.2557, 0.2672], ["Tl", "1a", 0, 0, 0], ["Ru", "1h", 0.5, 0.5, 0.5], ["Br", "2i", 0.188, 0.3607, 0.6863], ["Br", "2i", 0.2818, 0.8127, 0.628], ["Br", "2i", 0.3795, 0.6867, 0.1833]], "relaxed_in": "r²SCAN+rVV10", "starting_structure": "a calculated one from the Alexandria database"}, "ground_state": {"method": "r²SCAN+rVV10", "program": "dft", "energy_above_hull_meV_per_atom": 55, "band_gap_eV": 0.47, "band_gap_with_spin_orbit_eV": 0.43, "magnetic_order": "antiferromagnetic"}, "notes_on_the_results": {"notes": ["The remaining notes are on the crystal's structure and ground state.", "The crystal's relaxation began in space group R-3 with 10 atoms in the primitive cell, and didn't keep that symmetry."]}, "run_times": {"this_property": ["HSE06 single point with band energies (20 atoms, 12 k-points, bands at 7 k-points, spin-polarised): 60 s on 32 vCPUs (Intel Xeon)."]}}